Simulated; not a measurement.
{"film": "amorphous In–Ga–Zn oxide (In:Ga:Zn = 5:1:3)", "defect": "two H in an oxygen vacancy", "method": "Plane-wave PAW DFT in VASP 6.6.1, with the potentials In_d, Ga_d_GW, Zn, O and H, at 450 eV, in a periodic amorphous cell of about 72 metal atoms, made self-consistent at the one k-point (¼, ¼, ¼). Each run begins with a rough one in PBEsol, which in a charged cell gives a BRMIX warning, as it starts from neutral atoms. Every run is a single point at a structure that r²SCAN relaxed in our DFT code, in a cell that a learned potential had quenched. A defect's structure is a minimum from a search about one site. It needn't be the lowest there, nor its charge the stable one. The cell has one defect for about 100 O, and a uniform background cancels any charge. Its O are matched to the perfect film's by the least movement, which also names any vacant site, and a distance from the defect is from the nearest of that site and its H. r²SCAN and LAK are meta-GGAs, and HSE06 is a screened hybrid. A shift is a core electron's binding energy, as XPS sees it, less its element's mean in the perfect cell. An initial-state shift has no hole, and is that of the depth of r²SCAN's 1s level, for the metals too. A shift with the hole comes from the cost in total energy of taking an electron from one atom's O 1s, In 3d, Ga 2p or Zn 2p shell and out of the cell, while the valence electrons relax, without spin, and the atoms and the other core electrons are held. That cost less the 1s level's depth is set against its mean over eight O, or two atoms of that metal, drawn at random from the perfect cell, and the difference is added to the initial-state shift. A defect's cell is aligned with the perfect one on the levels of the half of the atoms that lie furthest from the defect. The atoms described are any hydroxyl's O, the nearest metal to any H on metal and, where electrons are trapped, the nearby metal or pair of metals whose spheres gain most s electrons in r²SCAN. Beside an H, those must also match the metals that hold the electrons in our DFT code. If that leaves no O or no metal, the most changed one is added, which is that within 4 Å whose 1s level the defect moves most, up or down. In, Ga and Zn count as bonded to O within 2.65, 2.35 and 2.5 Å, and to H within 2.45, 2.2 and 2.25, and H to O within 1.3.", "film's_making": "The film is modelled by 6 cubic, periodic and stoichiometric cells of 168 atoms, with no surface and no hydrogen of their own. A learned potential cooled each from a melt, at 10 K/ps from 1,900 to 700 K, at no pressure. 2 more of this film's cells were dropped for beginning to crystallise. r²SCAN relaxed the cells to zero pressure, though a cube keeps a shear stress of about 1 GPa, and aged them: it put a vacancy (neutral, and +2) or a proton at each O, or a hydride beside each metal atom, relaxed, undid that and relaxed again, and kept any form that was over 0.04 eV lower with no O–O or metal–metal bond. A wider search can still find lower ones. A sputtered or ALD film isn't made so, and its structure may differ.", "known_errors": "An initial-state shift can have the wrong sign beside a defect: in our first 450 or so defects, r²SCAN's hole added 0.4 to 1.0 eV at a hydroxyl, and took 0.3 to 1.0 eV from a metal with trapped electrons, 0.2 ± 0.1 from a hydride's metal and 0.1 ± 0.2 from an O beside a vacancy. Beside a charged defect that was alone, with no free carriers, the shifts would be roughly 0.2 eV higher for each positive charge and lower for each negative one, which can be 100% of them, and that isn't added. The few drawn atoms leave the zero of the shifts with a hole unsure by about 0.04 eV, or 8% of a shift of 0.5 eV. In five defects' cells, a cutoff of 600 eV or four k-points moved r²SCAN's shifts by at most 0.01 eV, or 2% of their mean size. Between gases, such shifts were within about 5% of those of PySCF with all electrons, though each metal had only two or three gases. No larger cell was tried, and no second code has repeated a film.", "lab_check": "Against hydroxyls' measured O 1s shifts in eight crystalline hydroxides and oxyhydroxides, r²SCAN's were 14% (0.16 eV) off on average, mostly too small, which passes our bar of 25%. LAK's and HSE06's were 12% off. In amorphous InGaZnO₄, ZnGa₂O₄ and ZnAl₂O₄, seven separations of O 1s from a metal's line, less the same in that metal's own oxide, were 92% (0.23 eV) off in r²SCAN, which misses that bar, though the sources themselves scatter by 0.1 to 0.3 eV. The shifts of metal–metal bonds in GaSe and InSe had the right sign and were 33% too small, but are too few for a test. No shift at a vacancy or a hydride was checked.", "series": "XPS shifts: pairs of H in oxygen vacancies in amorphous In–Ga–Zn oxide (In:Ga:Zn = 5:1:3)", "cell": {"name": "cell 1, site 163", "atoms_with_no_defect": "In40 Ga8 Zn24 O96", "side_Å": 12.89, "film's_density_g/cm³": 6.31}, "charge": "0", "hydrogen_is": "two H on metals", "metals_about_the_vacant_site_in_the_perfect_film": "In2Zn", "atoms_within_4_Å_of_the_defect_or_described_below,_by_their_numbers_in_this_cell,_xyz_in_Å": "the vacant site: -0.06 0.14 0.21; H 167: 0.00 0.00 0.00; H 168: 1.28 -4.65 1.48; In 24: 0.49 -4.99 -0.12; In 20: 1.11 -1.59 -0.03; Zn 49: 2.84 -5.43 2.43; In 3: -1.21 1.02 -1.32; Zn 57: 0.77 2.00 0.97; O 162: 0.35 -3.88 3.83; O 136: -0.48 2.72 -0.34; O 101: 3.52 -5.84 0.64; O 157: 2.00 -3.49 -0.87; O 127: -1.18 1.21 2.46; Ga 45: 1.69 -2.73 3.37; O 146: 1.62 -1.08 -2.06; O 125: 1.68 6.29 3.50; O 121: 2.49 1.41 -0.04; O 73: 1.52 -1.46 1.98; O 140: 3.30 -3.65 3.27; O 84: -0.36 6.03 0.58; O 128: -2.09 -0.87 -1.86; O 124: -0.61 -2.92 -0.19; Zn 50: 3.69 -4.26 -0.37; In 18: 0.37 -0.05 3.34; O 130: 0.34 1.51 -2.81; Zn 66: -1.60 -2.46 1.38; O 152: -3.06 1.37 -0.14; O 100: 1.85 1.40 2.60; In 6: -0.06 5.32 2.58; O 79: 1.39 -6.39 -1.54; O 119: -1.20 -1.48 3.09; O 99: -3.22 -1.29 1.13; Zn 69: -2.31 3.17 0.29; Zn 61: 0.96 -0.06 -3.74; In 14: 3.53 0.41 1.64; In 19: -2.89 -0.11 2.87; In 7: 0.74 -5.37 5.28; O 156: -1.28 -5.32 -1.44; O 165: 3.81 -0.99 0.07; In 4: 3.51 0.05 -1.80", "atoms": [{"line": "O 1s of atom 84", "is": "the most changed O within 4 Å", "neighbours_(and_how_many_O_each_metal_has)": "Zn at 1.95 Å (4 O), In at 2.14 Å (6 O), In at 2.17 Å (5 O), In at 2.19 Å (6 O)", "from_the_defect_Å": 2.89, "in_the_perfect_film": "Zn at 1.99 Å (4 O), In at 2.09 Å (5 O), In at 2.18 Å (6 O), In at 2.27 Å (5 O)", "moved_from_there_Å": 0.32, "initial-state_shift_in_r²SCAN_eV": -0.09, "of_which_the_change_from_the_perfect_film_eV": -0.61, "shift_with_the_hole_eV": {"r²SCAN": -0.09, "LAK": -0.12, "HSE06": -0.09}}, {"line": "In 3d of atom 20", "is": "the nearest metal to an H on metal", "neighbours": "O at 2.06, 2.15, 2.18 and 2.26 Å; H at 1.94 Å; nearest metal Ga at 2.95 Å", "from_the_defect_Å": 1.94, "in_the_perfect_film": "O at 2.05, 2.06, 2.14, 2.28 and 2.32 Å; nearest metal Ga at 2.95 Å", "moved_from_there_Å": 0.08, "initial-state_shift_in_r²SCAN_eV": 0.8, "of_which_the_change_from_the_perfect_film_eV": 0.3, "shift_with_the_hole_eV": {"r²SCAN": 0.59, "LAK": 0.62, "HSE06": 0.64}}, {"line": "In 3d of atom 24", "is": "the nearest metal to an H on metal", "neighbours": "O at 2.17, 2.19, 2.23, 2.25 and 2.35 Å; H at 1.82 Å; nearest metal Zn at 3.08 Å", "from_the_defect_Å": 1.82, "in_the_perfect_film": "O at 2.09, 2.15, 2.16, 2.18 and 2.21 Å; nearest metal Zn at 3.00 Å", "moved_from_there_Å": 0.43, "initial-state_shift_in_r²SCAN_eV": 0.25, "of_which_the_change_from_the_perfect_film_eV": -0.7, "shift_with_the_hole_eV": {"r²SCAN": 0.06, "LAK": 0.06, "HSE06": 0.06}}], "other_atoms_within_4_Å": {"columns": "the atom (and its neighbours), its distance from the defect in Å, its initial-state shift in r²SCAN, and the change in that from the perfect film, in eV", "rows": ["Zn 49 (4 O and 1 H, was 4 O) 1.99 0.14 0.04", "In 3 (5 O and 1 H, was 6 O) 2.06 0.20 0.45", "Zn 57 (4 O, was 5 O) 2.18 0.21 0.40", "O 162 (In2Ga) 2.64 -0.25 -0.05", "O 136 (In2Zn2) 2.67 -0.04 0.13", "O 101 (GaZn2) 2.67 0.39 -0.29", "O 157 (In2GaZn) 2.71 0.66 -0.52", "O 127 (In2Ga) 2.73 0.11 0.27", "Ga 45 (4 O) 2.73 -0.04 0.14", "O 146 (In2GaZn) 2.83 0.67 -0.05", "O 125 (In3Zn) 2.84 -0.13 -0.11", "O 121 (In2GaZn) 2.86 0.06 0.04", "O 73 (In2Ga) 2.87 0.35 0.10", "O 140 (InGaZn2, was GaZn2) 2.88 0.58 0.15", "O 128 (In4) 2.94 0.46 -0.06", "O 124 (In3Zn) 2.98 0.52 -0.53", "Zn 50 (3 O) 3.06 0.80 -0.16", "In 18 (6 O) 3.17 -0.07 0.00", "O 130 (In3Zn) 3.21 -0.12 0.01", "Zn 66 (4 O) 3.24 0.08 -0.11", "O 152 (In2Zn2) 3.26 -0.47 -0.06", "O 100 (In2Zn2) 3.31 0.22 0.03", "In 6 (6 O) 3.40 -0.28 -0.08", "O 79 (In4) 3.49 -0.09 -0.49", "O 119 (In3Zn) 3.50 -0.15 -0.09", "O 99 (In3Zn) 3.58 -0.08 -0.17", "Zn 69 (4 O) 3.78 -0.34 -0.01", "Zn 61 (4 O) 3.87 0.25 0.01", "In 14 (5 O) 3.87 0.09 0.03", "In 19 (6 O) 3.89 -0.23 -0.06", "In 7 (6 O) 3.91 -0.07 0.01", "O 156 (In3Zn) 3.93 -0.01 -0.15", "O 165 (In3) 3.94 -0.01 -0.01", "In 4 (6 O) 3.95 0.39 0.02"]}, "initial-state_shifts_in_r²SCAN_of_the_cell's_95_O": {"mean_change_from_the_perfect_film_of_the_21_within_4_Å_eV": -0.12, "greatest_eV": {"here": 0.73, "at_the_same_sites_in_the_perfect_film": 1.18}, "number_over_+0.8_eV": {"here": 0, "at_the_same_sites_in_the_perfect_film": 2}}, "mean_seconds_for_one_hole_on_16_vCPUs,_with_the_last_two_starting_from_r²SCAN's_orbitals": {"the start in PBEsol": 254, "r²SCAN": 455, "LAK": 591, "HSE06": 2763}, "run_times": ["r²SCAN ground state, with core levels and field gradients, in VASP, 2 runs (168 to 169 atoms): 441 to 720 s each on 16 vCPUs (Intel Xeon).", "single points with a core hole in r²SCAN, then LAK, then HSE06, in VASP, 3 runs (169 atoms): 3,581 to 4,469 s each on 16 vCPUs (AMD EPYC, Intel Xeon).", "LAK ground state, with core levels and field gradients, in VASP (169 atoms): 867 s on 16 vCPUs (AMD EPYC).", "HSE06 ground state, with core levels and field gradients, in VASP (169 atoms): 2,698 s on 16 vCPUs (Intel Xeon)."]}